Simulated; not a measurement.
{"series": "A free film of a compound in the phase monoclinic (P2₁/c) with (100) faces, 6 layers of cations thick, at its crystal's own lattice, with 2 × (O replaced by 2 F) on each face of the cell", "what_changes": "the compound", "about": "These values are gathered from the members' own records, and the series may have further members that aren't given here. A pair of members is compared in the methods that have both. The methods disagree on it if two put it in opposite orders, each by more than any stated margin, and it's otherwise too close to tell if one is within that margin. Signs are counted likewise. A percentage is null where the mean size is within the margin. Agreement between methods doesn't show that they're right.", "quantities": [{"quantity": "the mean surface energy of its two faces, against free HF and H2O at 0 K, in J/m²", "methods_and_checks": ["Single points, in VASP unless another code is named, on r²SCAN+rVV10 structures that the learned potential PET-MAD searched, at 0 K with static nuclei. One-shot HSE06 is HSE06's energy and levels on r²SCAN+rVV10's orbitals, without self-consistency. It hasn't been checked against measurements. A search with twice the effort, from another seed, found a lower form, by over 0.02 J/m², in 3 of 34 films with an ending or moved ions that keep their phase. The largest gain was 0.09 J/m², or 8% of their mean surface energy. The records give the forms so found, but a film with no such start may have missed as much."], "members": [{"member": "HfO2", "note": "It lies on another cut of the crystal than the one that breaks the fewest bonds, on which it ended higher or left its phase. Like films may lie on either cut, and a difference between them can be mainly due to that. The bare film that its change counts from lies on another cut of the crystal, so that change includes rearranging the film from one cut to the other.", "r²SCAN+rVV10": -1.324, "r²SCAN": -1.476, "PBEsol": -1.233, "LDA": -1.373, "one-shot HSE06": -1.343, "HSE06": -1.346}, {"member": "ZrO2", "note": "It lies on another cut of the crystal than the one that breaks the fewest bonds, on which it ended higher or left its phase. Like films may lie on either cut, and a difference between them can be mainly due to that. The bare film that its change counts from lies on another cut of the crystal, so that change includes rearranging the film from one cut to the other.", "r²SCAN+rVV10": -1.324, "r²SCAN": -1.462, "PBEsol": -1.225, "LDA": -1.359, "one-shot HSE06": -1.343, "HSE06": -1.348}, {"member": "Hf0.5Zr0.5O2", "note": "It lies on another cut of the crystal than the one that breaks the fewest bonds, on which it ended higher or left its phase. Like films may lie on either cut, and a difference between them can be mainly due to that. The bare film that its change counts from lies on another cut of the crystal, so that change includes rearranging the film from one cut to the other.", "r²SCAN+rVV10": -1.327, "r²SCAN": -1.471, "PBEsol": -1.231, "LDA": -1.371, "one-shot HSE06": -1.344, "HSE06": -1.348}], "agreement": {"margin": 0.02, "all methods": {"on_each_member's_sign": {"agree": 3, "disagree": 0}, "on_each_pair's_order": {"agree": 0, "disagree": 0, "too_close_to_tell": 3}}, "r²SCAN against r²SCAN+rVV10": {"on_each_member's_sign": {"agree": 3, "disagree": 0}, "on_each_pair's_order": {"agree": 0, "disagree": 0, "too_close_to_tell": 3}, "mean_difference": -0.145, "mean_absolute_difference_as_percent_of_the_mean_size": 10.9, "mean_absolute_difference_in_changes_between_members_as_percent_of_their_mean_size": null}, "PBEsol against r²SCAN+rVV10": {"on_each_member's_sign": {"agree": 3, "disagree": 0}, "on_each_pair's_order": {"agree": 0, "disagree": 0, "too_close_to_tell": 3}, "mean_difference": 0.0953, "mean_absolute_difference_as_percent_of_the_mean_size": 7.2, "mean_absolute_difference_in_changes_between_members_as_percent_of_their_mean_size": null}, "LDA against r²SCAN+rVV10": {"on_each_member's_sign": {"agree": 3, "disagree": 0}, "on_each_pair's_order": {"agree": 0, "disagree": 0, "too_close_to_tell": 3}, "mean_difference": -0.0427, "mean_absolute_difference_as_percent_of_the_mean_size": 3.2, "mean_absolute_difference_in_changes_between_members_as_percent_of_their_mean_size": null}, "one-shot HSE06 against r²SCAN+rVV10": {"on_each_member's_sign": {"agree": 3, "disagree": 0}, "on_each_pair's_order": {"agree": 0, "disagree": 0, "too_close_to_tell": 3}, "mean_difference": -0.0183, "mean_absolute_difference_as_percent_of_the_mean_size": 1.4, "mean_absolute_difference_in_changes_between_members_as_percent_of_their_mean_size": null}, "HSE06 against r²SCAN+rVV10": {"on_each_member's_sign": {"agree": 3, "disagree": 0}, "on_each_pair's_order": {"agree": 0, "disagree": 0, "too_close_to_tell": 3}, "mean_difference": -0.0223, "mean_absolute_difference_as_percent_of_the_mean_size": 1.7, "mean_absolute_difference_in_changes_between_members_as_percent_of_their_mean_size": null}}}, {"quantity": "the film's energy over the compound's usual crystal, against free HF and H2O at 0 K, in meV per cation", "methods_and_checks": ["Single points, in VASP unless another code is named, on r²SCAN+rVV10 structures that the learned potential PET-MAD searched, at 0 K with static nuclei. One-shot HSE06 is HSE06's energy and levels on r²SCAN+rVV10's orbitals, without self-consistency. It hasn't been checked against measurements. A search with twice the effort, from another seed, found a lower form, by over 0.02 J/m², in 3 of 34 films with an ending or moved ions that keep their phase. The largest gain was 0.09 J/m², or 8% of their mean surface energy. The records give the forms so found, but a film with no such start may have missed as much."], "members": [{"member": "HfO2", "note": "It lies on another cut of the crystal than the one that breaks the fewest bonds, on which it ended higher or left its phase. Like films may lie on either cut, and a difference between them can be mainly due to that. The bare film that its change counts from lies on another cut of the crystal, so that change includes rearranging the film from one cut to the other.", "r²SCAN+rVV10": -374.8, "r²SCAN": -417.6, "PBEsol": -349.0, "LDA": -388.5, "one-shot HSE06": -380.1, "HSE06": -380.9}, {"member": "ZrO2", "note": "It lies on another cut of the crystal than the one that breaks the fewest bonds, on which it ended higher or left its phase. Like films may lie on either cut, and a difference between them can be mainly due to that. The bare film that its change counts from lies on another cut of the crystal, so that change includes rearranging the film from one cut to the other.", "r²SCAN+rVV10": -381.5, "r²SCAN": -421.3, "PBEsol": -352.9, "LDA": -391.6, "one-shot HSE06": -386.8, "HSE06": -388.3}, {"member": "Hf0.5Zr0.5O2", "note": "It lies on another cut of the crystal than the one that breaks the fewest bonds, on which it ended higher or left its phase. Like films may lie on either cut, and a difference between them can be mainly due to that. The bare film that its change counts from lies on another cut of the crystal, so that change includes rearranging the film from one cut to the other.", "r²SCAN+rVV10": -378.8, "r²SCAN": -420.0, "PBEsol": -351.5, "LDA": -391.3, "one-shot HSE06": -383.6, "HSE06": -384.8}], "agreement": {"margin": 3.0, "all methods": {"on_each_member's_sign": {"agree": 3, "disagree": 0}, "on_each_pair's_order": {"agree": 1, "disagree": 0, "too_close_to_tell": 2}}, "r²SCAN against r²SCAN+rVV10": {"on_each_member's_sign": {"agree": 3, "disagree": 0}, "on_each_pair's_order": {"agree": 1, "disagree": 0, "too_close_to_tell": 2}, "mean_difference": -41.3, "mean_absolute_difference_as_percent_of_the_mean_size": 10.9, "mean_absolute_difference_in_changes_between_members_as_percent_of_their_mean_size": 44.8}, "PBEsol against r²SCAN+rVV10": {"on_each_member's_sign": {"agree": 3, "disagree": 0}, "on_each_pair's_order": {"agree": 1, "disagree": 0, "too_close_to_tell": 2}, "mean_difference": 27.2, "mean_absolute_difference_as_percent_of_the_mean_size": 7.2, "mean_absolute_difference_in_changes_between_members_as_percent_of_their_mean_size": 41.8}, "LDA against r²SCAN+rVV10": {"on_each_member's_sign": {"agree": 3, "disagree": 0}, "on_each_pair's_order": {"agree": 1, "disagree": 0, "too_close_to_tell": 2}, "mean_difference": -12.1, "mean_absolute_difference_as_percent_of_the_mean_size": 3.2, "mean_absolute_difference_in_changes_between_members_as_percent_of_their_mean_size": 53.7}, "one-shot HSE06 against r²SCAN+rVV10": {"on_each_member's_sign": {"agree": 3, "disagree": 0}, "on_each_pair's_order": {"agree": 2, "disagree": 0, "too_close_to_tell": 1}, "mean_difference": -5.13, "mean_absolute_difference_as_percent_of_the_mean_size": 1.4, "mean_absolute_difference_in_changes_between_members_as_percent_of_their_mean_size": 7.5}, "HSE06 against r²SCAN+rVV10": {"on_each_member's_sign": {"agree": 3, "disagree": 0}, "on_each_pair's_order": {"agree": 2, "disagree": 0, "too_close_to_tell": 1}, "mean_difference": -6.3, "mean_absolute_difference_as_percent_of_the_mean_size": 1.7, "mean_absolute_difference_in_changes_between_members_as_percent_of_their_mean_size": 11.9}}}, {"quantity": "the film's gap, in eV", "methods_and_checks": ["Single points, in VASP unless another code is named, on r²SCAN+rVV10 structures that the learned potential PET-MAD searched, at 0 K with static nuclei. One-shot HSE06 is HSE06's energy and levels on r²SCAN+rVV10's orbitals, without self-consistency. The crystals' ionisation energies in HSE06, one-shot or self-consistent, against 9 from photoemission on oxides and GaN: 7% off on average (our mark is 10%), and 3 are too large in size; the changes between them are 71% off (mark 50%), and 24 of 27 go the right way. This missed our marks. A search with twice the effort, from another seed, found a lower form, by over 0.02 J/m², in 3 of 34 films with an ending or moved ions that keep their phase. The largest gain was 0.09 J/m², or 8% of their mean surface energy. The records give the forms so found, but a film with no such start may have missed as much. One-shot gaps are wider than self-consistent ones by 10% in TiO2, 32% in CeO2, and within 5% of them in our other compounds that had both."], "members": [{"member": "HfO2", "note": "It lies on another cut of the crystal than the one that breaks the fewest bonds, on which it ended higher or left its phase. Like films may lie on either cut, and a difference between them can be mainly due to that. The bare film that its change counts from lies on another cut of the crystal, so that change includes rearranging the film from one cut to the other.", "r²SCAN+rVV10": 4.67, "one-shot HSE06": 5.9, "HSE06": 5.8}, {"member": "ZrO2", "note": "It lies on another cut of the crystal than the one that breaks the fewest bonds, on which it ended higher or left its phase. Like films may lie on either cut, and a difference between them can be mainly due to that. The bare film that its change counts from lies on another cut of the crystal, so that change includes rearranging the film from one cut to the other.", "r²SCAN+rVV10": 4.24, "one-shot HSE06": 5.43, "HSE06": 5.33}, {"member": "Hf0.5Zr0.5O2", "note": "It lies on another cut of the crystal than the one that breaks the fewest bonds, on which it ended higher or left its phase. Like films may lie on either cut, and a difference between them can be mainly due to that. The bare film that its change counts from lies on another cut of the crystal, so that change includes rearranging the film from one cut to the other.", "r²SCAN+rVV10": 4.35, "one-shot HSE06": 5.56, "HSE06": 5.46}], "agreement": {"margin": 0.05, "all methods": {"on_each_member's_sign": {"agree": 3, "disagree": 0}, "on_each_pair's_order": {"agree": 3, "disagree": 0}}, "one-shot HSE06 against r²SCAN+rVV10": {"on_each_member's_sign": {"agree": 3, "disagree": 0}, "on_each_pair's_order": {"agree": 3, "disagree": 0}, "mean_difference": 1.21, "mean_absolute_difference_as_percent_of_the_mean_size": 27.4, "mean_absolute_difference_in_changes_between_members_as_percent_of_their_mean_size": 9.3}, "HSE06 against r²SCAN+rVV10": {"on_each_member's_sign": {"agree": 3, "disagree": 0}, "on_each_pair's_order": {"agree": 3, "disagree": 0}, "mean_difference": 1.11, "mean_absolute_difference_as_percent_of_the_mean_size": 25.1, "mean_absolute_difference_in_changes_between_members_as_percent_of_their_mean_size": 9.3}}}, {"quantity": "the crystal's ionisation energy through the film's faces, as their mean, in eV", "methods_and_checks": ["Single points, in VASP unless another code is named, on r²SCAN+rVV10 structures that the learned potential PET-MAD searched, at 0 K with static nuclei. One-shot HSE06 is HSE06's energy and levels on r²SCAN+rVV10's orbitals, without self-consistency. The crystals' ionisation energies in HSE06, one-shot or self-consistent, against 9 from photoemission on oxides and GaN: 7% off on average (our mark is 10%), and 3 are too large in size; the changes between them are 71% off (mark 50%), and 24 of 27 go the right way. This missed our marks. A search with twice the effort, from another seed, found a lower form, by over 0.02 J/m², in 3 of 34 films with an ending or moved ions that keep their phase. The largest gain was 0.09 J/m², or 8% of their mean surface energy. The records give the forms so found, but a film with no such start may have missed as much. One-shot gaps are wider than self-consistent ones by 10% in TiO2, 32% in CeO2, and within 5% of them in our other compounds that had both."], "members": [{"member": "HfO2", "note": "It lies on another cut of the crystal than the one that breaks the fewest bonds, on which it ended higher or left its phase. Like films may lie on either cut, and a difference between them can be mainly due to that. The bare film that its change counts from lies on another cut of the crystal, so that change includes rearranging the film from one cut to the other.", "r²SCAN+rVV10": 7.87, "one-shot HSE06": 8.61, "HSE06": 8.65}, {"member": "ZrO2", "note": "It lies on another cut of the crystal than the one that breaks the fewest bonds, on which it ended higher or left its phase. Like films may lie on either cut, and a difference between them can be mainly due to that. The bare film that its change counts from lies on another cut of the crystal, so that change includes rearranging the film from one cut to the other.", "r²SCAN+rVV10": 7.96, "one-shot HSE06": 8.7, "HSE06": 8.71}, {"member": "Hf0.5Zr0.5O2", "note": "It lies on another cut of the crystal than the one that breaks the fewest bonds, on which it ended higher or left its phase. Like films may lie on either cut, and a difference between them can be mainly due to that. The bare film that its change counts from lies on another cut of the crystal, so that change includes rearranging the film from one cut to the other.", "r²SCAN+rVV10": 7.92, "one-shot HSE06": 8.65, "HSE06": 8.69}], "agreement": {"margin": 0.05, "all methods": {"on_each_member's_sign": {"agree": 3, "disagree": 0}, "on_each_pair's_order": {"agree": 1, "disagree": 0, "too_close_to_tell": 2}}, "one-shot HSE06 against r²SCAN+rVV10": {"on_each_member's_sign": {"agree": 3, "disagree": 0}, "on_each_pair's_order": {"agree": 1, "disagree": 0, "too_close_to_tell": 2}, "mean_difference": 0.737, "mean_absolute_difference_as_percent_of_the_mean_size": 9.3, "mean_absolute_difference_in_changes_between_members_as_percent_of_their_mean_size": 11.1}, "HSE06 against r²SCAN+rVV10": {"on_each_member's_sign": {"agree": 3, "disagree": 0}, "on_each_pair's_order": {"agree": 1, "disagree": 0, "too_close_to_tell": 2}, "mean_difference": 0.767, "mean_absolute_difference_as_percent_of_the_mean_size": 9.7, "mean_absolute_difference_in_changes_between_members_as_percent_of_their_mean_size": 33.3}}}, {"quantity": "the energy of the change from the bare film, against free HF and H2O at 0 K, in eV for each (O replaced by 2 F)", "methods_and_checks": ["Single points, in VASP unless another code is named, on r²SCAN+rVV10 structures that the learned potential PET-MAD searched, at 0 K with static nuclei. One-shot HSE06 is HSE06's energy and levels on r²SCAN+rVV10's orbitals, without self-consistency. It hasn't been checked against measurements. A search with twice the effort, from another seed, found a lower form, by over 0.02 J/m², in 3 of 34 films with an ending or moved ions that keep their phase. The largest gain was 0.09 J/m², or 8% of their mean surface energy. The records give the forms so found, but a film with no such start may have missed as much."], "members": [{"member": "HfO2", "note": "It lies on another cut of the crystal than the one that breaks the fewest bonds, on which it ended higher or left its phase. Like films may lie on either cut, and a difference between them can be mainly due to that. The bare film that its change counts from lies on another cut of the crystal, so that change includes rearranging the film from one cut to the other.", "r²SCAN+rVV10": -2.994, "r²SCAN": -2.921, "PBEsol": -2.588, "LDA": -2.893, "one-shot HSE06": -2.69, "HSE06": -2.689}, {"member": "ZrO2", "note": "It lies on another cut of the crystal than the one that breaks the fewest bonds, on which it ended higher or left its phase. Like films may lie on either cut, and a difference between them can be mainly due to that. The bare film that its change counts from lies on another cut of the crystal, so that change includes rearranging the film from one cut to the other.", "r²SCAN+rVV10": -2.831, "r²SCAN": -2.76, "PBEsol": -2.439, "LDA": -2.746, "one-shot HSE06": -2.566, "HSE06": -2.569}, {"member": "Hf0.5Zr0.5O2", "note": "It lies on another cut of the crystal than the one that breaks the fewest bonds, on which it ended higher or left its phase. Like films may lie on either cut, and a difference between them can be mainly due to that. The bare film that its change counts from lies on another cut of the crystal, so that change includes rearranging the film from one cut to the other.", "r²SCAN+rVV10": -2.904, "r²SCAN": -2.832, "PBEsol": -2.508, "LDA": -2.816, "one-shot HSE06": -2.622, "HSE06": -2.623}], "agreement": {"margin": 0.03, "all methods": {"on_each_member's_sign": {"agree": 3, "disagree": 0}, "on_each_pair's_order": {"agree": 3, "disagree": 0}}, "r²SCAN against r²SCAN+rVV10": {"on_each_member's_sign": {"agree": 3, "disagree": 0}, "on_each_pair's_order": {"agree": 3, "disagree": 0}, "mean_difference": 0.072, "mean_absolute_difference_as_percent_of_the_mean_size": 2.5, "mean_absolute_difference_in_changes_between_members_as_percent_of_their_mean_size": 1.2}, "PBEsol against r²SCAN+rVV10": {"on_each_member's_sign": {"agree": 3, "disagree": 0}, "on_each_pair's_order": {"agree": 3, "disagree": 0}, "mean_difference": 0.398, "mean_absolute_difference_as_percent_of_the_mean_size": 13.7, "mean_absolute_difference_in_changes_between_members_as_percent_of_their_mean_size": 8.6}, "LDA against r²SCAN+rVV10": {"on_each_member's_sign": {"agree": 3, "disagree": 0}, "on_each_pair's_order": {"agree": 3, "disagree": 0}, "mean_difference": 0.0913, "mean_absolute_difference_as_percent_of_the_mean_size": 3.1, "mean_absolute_difference_in_changes_between_members_as_percent_of_their_mean_size": 9.8}, "one-shot HSE06 against r²SCAN+rVV10": {"on_each_member's_sign": {"agree": 3, "disagree": 0}, "on_each_pair's_order": {"agree": 3, "disagree": 0}, "mean_difference": 0.284, "mean_absolute_difference_as_percent_of_the_mean_size": 9.7, "mean_absolute_difference_in_changes_between_members_as_percent_of_their_mean_size": 23.9}, "HSE06 against r²SCAN+rVV10": {"on_each_member's_sign": {"agree": 3, "disagree": 0}, "on_each_pair's_order": {"agree": 3, "disagree": 0}, "mean_difference": 0.283, "mean_absolute_difference_as_percent_of_the_mean_size": 9.7, "mean_absolute_difference_in_changes_between_members_as_percent_of_their_mean_size": 26.4}}}, {"quantity": "the mean surface stress, in N/m", "methods_and_checks": ["Single points, in VASP unless another code is named, on r²SCAN+rVV10 structures that the learned potential PET-MAD searched, at 0 K with static nuclei. One-shot HSE06 is HSE06's energy and levels on r²SCAN+rVV10's orbitals, without self-consistency. It hasn't been checked against measurements. A search with twice the effort, from another seed, found a lower form, by over 0.02 J/m², in 3 of 34 films with an ending or moved ions that keep their phase. The largest gain was 0.09 J/m², or 8% of their mean surface energy. The records give the forms so found, but a film with no such start may have missed as much."], "members": [{"member": "HfO2", "note": "It lies on another cut of the crystal than the one that breaks the fewest bonds, on which it ended higher or left its phase. Like films may lie on either cut, and a difference between them can be mainly due to that. The bare film that its change counts from lies on another cut of the crystal, so that change includes rearranging the film from one cut to the other.", "r²SCAN+rVV10": 0.76}, {"member": "ZrO2", "note": "It lies on another cut of the crystal than the one that breaks the fewest bonds, on which it ended higher or left its phase. Like films may lie on either cut, and a difference between them can be mainly due to that. The bare film that its change counts from lies on another cut of the crystal, so that change includes rearranging the film from one cut to the other.", "r²SCAN+rVV10": 0.73}, {"member": "Hf0.5Zr0.5O2", "note": "It lies on another cut of the crystal than the one that breaks the fewest bonds, on which it ended higher or left its phase. Like films may lie on either cut, and a difference between them can be mainly due to that. The bare film that its change counts from lies on another cut of the crystal, so that change includes rearranging the film from one cut to the other.", "r²SCAN+rVV10": 0.64}]}]}